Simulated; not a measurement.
{"formula": "BaSrInSbO6", "space_group": "F-43m", "property": "dielectric response", "method": {"name": "r²SCAN perturbation theory, at 0 K", "program": "dft", "known_error": "In our tests against measurements, in r²SCAN, electronic permittivities of main-group and closed-shell compounds were typically 4% too high (65 crystals)."}, "notes": ["The indices and the reflectance, at normal incidence, hold well below the gap and above the vibrations, and the polarisability is by Clausius and Mossotti's relation.", "Tensors have x along a and y in the plane of a and b, and a Born tensor is that of the atom at its site's listed position, with a row for each direction of the field.", "The listed frequencies are harmonic, at Γ and transverse, with each degenerate set given once, and a negative one is imaginary. Stability away from Γ wasn't calculated.", "The values leave out spin–orbit coupling.", "The remaining notes are on the crystal's structure and ground state.", "The gap of an oxide of Zn, Cd, In or tetravalent Sn in r²SCAN is often half the real one."], "caution": "Some of these results are doubtful; see the notes after them.", "values": {"static_permittivity": null, "electronic_permittivity": 4.04, "ionic_permittivity": null, "refractive_index": 2.01, "principal_refractive_indices": [2.011, 2.011, 2.011], "birefringence": 0.0, "reflectance_below_the_gap": 0.113, "electronic_polarisability_Å3_per_formula_unit": 16.7, "static_permittivity_tensor": null, "electronic_permittivity_tensor": [[4.04, 0, 0], [0, 4.04, 0], [0, 0, 4.04]], "born_charges_e": [{"site": "Ba", "mean": 2.72}, {"site": "Sr", "mean": 2.57}, {"site": "In", "mean": 3.67}, {"site": "Sb", "mean": 4.75}, {"site": "O", "mean": -2.28, "tensor": [[-3.21, 0, 0], [0, -1.82, 0.11], [0, 0.11, -1.82]]}], "infrared_active_frequencies_cm-1": [72, 128, 215, 310, 359, 663], "permittivity_that_each_adds": null, "other_optical_frequencies_cm-1": [-126, 222, 536, 784], "highest_polar_longitudinal_frequency_cm-1": 753}, "structure": {"cell": {"a": 8.221}, "sites": [["Ba", "4a", 0, 0, 0], ["Sr", "4b", 0.5, 0.5, 0.5], ["In", "4c", 0.25, 0.25, 0.25], ["Sb", "4d", 0.75, 0.75, 0.75], ["O", "24g", 0.5095, 0.25, 0.25]], "relaxed_in": "r²SCAN", "starting_structure": "a calculated one from the Materials Project"}, "ground_state": {"method": "r²SCAN", "program": "dft", "energy_above_hull_meV_per_atom": 24, "magnetic_order": "none"}, "notes_on_the_results": {"notes": ["The static permittivity is too unsure to count as a result. A vibration at Γ is imaginary, at 126i cm⁻¹, so in r²SCAN the crystal would distort, unless zero-point motion or heat holds it. The ions' response holds only at a minimum. Moving the atoms along the vibration at 126i cm⁻¹ would lower the space group to I-4, R3 or Cm, or further, depending on how its components are combined. As calculated, the static permittivity would be 33.0.", "The lowest optical vibration's kinetic energy is 100% O, and the highest one's 100% O."]}, "run_times": {"this_property": ["r²SCAN DFPT Γ-point phonons, permittivity and Born charges with their ground state (10 atoms, 5×5×5 k-mesh, further k-points of its own for the field's response): 21 s on 16 vCPUs (AMD EPYC)."]}}